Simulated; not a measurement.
{"formula": "Ba3In4Sn4", "space_group": "Immm", "property": "surface energy and work function", "of": {"face": "(1 0 0)", "termination": "Ba3In4Sn4, with Ba3In4Sn4 at 2.70 Å beneath it as cut"}, "method": {"name": "r²SCAN on a slab", "program": "dft", "known_error": "In our r²SCAN tests, work functions were 0.2 eV too low on average and up to 0.7 (37 faces of 16 crystals), and five elements' mean surface energies within 21% of measurement; compounds' are untested."}, "notes": ["The surface stress is rough: in our test on one face of a metal, it went from 0.8 to 1.9 N/m with the mesh and the thickness.", "The cut breaks 11.9 Ba–In (3.70 to 4.24 Å), 11.9 Ba–Sn (3.69 to 3.83 Å) and 6.0 In–Sn (3.20 Å) bonds per nm², for the two new faces together.", "The slab is bare and stoichiometric. A learned potential (PET-OMat) chose its cut and starting positions, from which r²SCAN relaxed it. A reconstruction may have been missed, and no other thickness was tried.", "The values leave out spin–orbit coupling."], "structure": {"cell": {"a": 5.396, "b": 7.96, "c": 16.853}, "sites": [["Ba", "2a", 0, 0, 0], ["Ba", "4j", 0.5, 0, 0.3742], ["In", "8l", 0, 0.3039, 0.3299], ["Sn", "4h", 0, 0.184, 0.5], ["Sn", "4i", 0, 0, 0.213]], "relaxed_in": "r²SCAN", "starting_structure": "a calculated one from the Alexandria database", "slab": {"atoms": 55, "thickness_A": 13.5, "surface_cell": {"a": 7.96, "b": 16.85, "gamma": 90.0}}}, "values": {"surface_energy_J_per_m2": 0.53, "work_function_eV": 3.12, "tensile_surface_stress_averaged_over_directions_N_per_m": -0.1, "outer_atoms_move_out_from_slab_middle_A": {"Ba": {"least": -0.35, "greatest": -0.24}, "In": 0.09, "Sn": -0.26}}, "ground_state": {"method": "r²SCAN", "program": "dft", "energy_above_hull_meV_per_atom": 70, "magnetic_order": "none"}, "run_times": {"this_property": ["The learned potential PET-OMat, first guess at the structure, which DFT may not use (11 atoms): 14 s on 4 vCPUs (AMD EPYC).", "The learned potential PET-OMat, screening and relaxations of candidate slabs, 3 runs (at most 112 atoms): from 40 s (1 face) to 6.1 min (13 faces) on 16 vCPUs, summing to 7.8 min.", "r²SCAN relaxation in a fixed cell, 3 runs (cell with vacuum): from 24 s (22 atoms, 35 k-points, 5 steps) to 1.8 min (44 atoms, 12 k-points, 11 steps) on 16 vCPUs (AMD EPYC), summing to 3.0 min.", "r²SCAN single point, 6 runs: from 24 s (11 atoms, 616 k-points) to 96 s (55 atoms, 28 k-points, cell with vacuum) on 16 vCPUs, summing to 5.5 min.", "Together these used 4.4 vCPU-hours.", "These runs were for 3 cuts of its faces together."]}}